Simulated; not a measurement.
{"formula": "Rb2LiMnCl5", "space_group": "Cmc2_1", "property": "electric field gradients and quadrupole couplings", "method": {"name": "r²SCAN+U+rVV10 (U = 1.7 eV on Mn)", "program": "dft", "known_error": "In our tests on 74 crystals, none a known magnet or with a U, 83 quadrupole couplings lay typically 10% from the measured ones, but small ones can be far off, and in four salts with nearly degenerate d orbitals Fe's Mössbauer splittings were mostly 1.6 to 3 times too large."}, "notes": ["The gradients are for atoms at rest. Vzz is the tensor's principal value of largest size. A coupling is the size of eQVzz/h, for the isotope's tabulated quadrupole moment Q (Stone, IAEA, INDC(NDS)-0833, 2021). A site's number counts its element's sites in the structure's order.", "The gradients are those of the magnetic state, whose order, uneven filling of the orbitals or slight distortion can give a site a gradient or an asymmetry that the structure's symmetry forbids. Where it makes a site's atoms differ, the largest is given. An NQR line leaves out the hyperfine field of that order, which would split it.", "The remaining notes are on the crystal's structure and ground state.", "In our tests on five chlorides and bromides, the gap in r²SCAN with a U was up to 1.5 eV too narrow.", "r²SCAN+U+rVV10 can choose the wrong magnetic order, or give one to a crystal that really has none."], "caution": "Some of these results are doubtful; see the notes after them.", "values": {"sites": {"Rb1": {"Vzz_1e21_V_per_m2": 2.34, "asymmetry": 0.99, "isotope": "87Rb", "quadrupole_coupling_size_MHz": 7.55, "highest_NQR_line_MHz": 4.35}, "Rb2": {"Vzz_1e21_V_per_m2": -1.16, "asymmetry": 0.06, "isotope": "87Rb", "quadrupole_coupling_size_MHz": 3.75, "highest_NQR_line_MHz": 1.87}, "Li": {"Vzz_1e21_V_per_m2": 0.101, "asymmetry": 0.88, "isotope": "7Li", "quadrupole_coupling_size_MHz": 0.098, "highest_NQR_line_MHz": 0.055}, "Mn": {"Vzz_1e21_V_per_m2": -1.86, "asymmetry": 0.62, "isotope": "55Mn", "quadrupole_coupling_size_MHz": 14.8, "highest_NQR_line_MHz": 4.17}, "Cl1": {"Vzz_1e21_V_per_m2": -8.35, "asymmetry": 0.65, "Vzz_axis": "at 88° to its shortest bond (to Mn)", "isotope": "35Cl", "quadrupole_coupling_size_MHz": 16.5, "highest_NQR_line_MHz": 8.82}, "Cl2": {"Vzz_1e21_V_per_m2": -5.6, "asymmetry": 0.91, "Vzz_axis": "at 88° to its shortest bond (to Mn)", "isotope": "35Cl", "quadrupole_coupling_size_MHz": 11.1, "highest_NQR_line_MHz": 6.26}, "Cl3": {"Vzz_1e21_V_per_m2": -3.77, "asymmetry": 0.62, "Vzz_axis": "at 54° to its shortest bond (to Li)", "isotope": "35Cl", "quadrupole_coupling_size_MHz": 7.44, "highest_NQR_line_MHz": 3.95}, "Cl4": {"Vzz_1e21_V_per_m2": -1.78, "asymmetry": 0.77, "Vzz_axis": "along a", "isotope": "35Cl", "quadrupole_coupling_size_MHz": 3.52, "highest_NQR_line_MHz": 1.92}, "Cl5": {"Vzz_1e21_V_per_m2": 6.57, "asymmetry": 0.11, "Vzz_axis": "towards a neighbouring Mn", "isotope": "35Cl", "quadrupole_coupling_size_MHz": 13.0, "highest_NQR_line_MHz": 6.51}}}, "structure": {"cell": {"a": 4.126, "b": 18.511, "c": 12.539}, "sites": [["Rb", "4a", 0, 0.124, 0], ["Rb", "4a", 0, 0.1206, 0.3783], ["Li", "4a", 0, 0.2304, 0.6724], ["Mn", "4a", 0, 0.4127, 0.2145], ["Cl", "4a", 0, 0.0392, 0.6373], ["Cl", "4a", 0, 0.3019, 0.322], ["Cl", "4a", 0, 0.3118, 0.0632], ["Cl", "4a", 0, 0.3511, 0.6867], ["Cl", "4a", 0, 0.4849, 0.3763]], "relaxed_in": "r²SCAN+U+rVV10 (U = 1.7 eV on Mn)", "starting_structure": "a calculated one from the Alexandria database"}, "ground_state": {"method": "r²SCAN+U+rVV10", "program": "dft", "energy_above_hull_meV_per_atom": 57, "magnetic_order": "antiferromagnetic"}, "notes_on_the_results": {"notes": ["By Löwdin's projections, Cl1's p orbital along the axis of Vzz holds 1.95 electrons, and the two across it 1.85 each on average; Cl2's p orbital along the axis of Vzz holds 1.94 electrons, and the two across it 1.88 each on average; Cl5's p orbital along the axis of Vzz holds 1.85 electrons, and the two across it 1.94 each on average. These counts move charge from anions to cations, so they compare only between sites with like neighbours, and to about 0.03 electron. In our tests an imbalance of under 0.2 electron followed the gradient poorly.", "Where the asymmetry is near 1, Vzz's sign and axis say little."]}, "run_times": {"this_property": ["r²SCAN+U+rVV10 single point with electric field gradients (36 atoms, 40 k-points, spin-polarised): 1.7 min on 16 vCPUs (Intel Xeon).", "r²SCAN+U+rVV10 single point (36 atoms, 40 k-points, spin-polarised): 1.8 min on 16 vCPUs (Intel Xeon).", "Together these used 56 vCPU-minutes."]}}